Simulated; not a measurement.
{"material": "monolayer SnS₂ on Sb(01-12)", "family": "contacts to monolayer semiconductors", "design": {"channel": "SnS2", "contact": "Sb", "face": "(01-12)"}, "system": "monolayer SnS₂ on Sb(01-12)", "channel": "SnS₂", "contact": "Sb", "contact_structure": "arsenic type", "contact_face": "(01-12)", "method": "One unstrained sheet on a slab of the contact, relaxed in r²SCAN+rVV10 by our DFT code, with 0.1 eV of Gaussian smearing, from a structure that the learned potential PET-MAD had chosen and relaxed. The Fermi level and the electrostatic potential are from r²SCAN+rVV10 single points in our DFT code. The work of separation is from r²SCAN+rVV10 single points on the whole and its two parts, in our DFT code. The free sheet's HSE06 band edges, from our DFT code, with corrections for spin–orbit coupling and the k-mesh from r²SCAN+rVV10 in VASP 6.6.1 (our patched build), are placed by the electrostatic potential at the sheet's innermost atoms. The values are the cells' weighted mean. The sheet can shift the work function even of this contact's underside, so that is taken from a single point on each bare slab, with the contact's atoms left in place, in r²SCAN+rVV10 in our DFT code. The change in the vacuum level is counted from that bare underside too, so it includes any change that the sheet makes by moving the contact's top atoms.", "check_against_measurements": {"summary": "Against published spectra of 18 monolayers on clean conductors (such as those of Bruix et al.), hole barriers were 0.20 eV off (root mean square, and 0.64 at worst), and the change from one channel to another 0.13 eV off, while three monolayer transistors' electron barriers (Xing et al. and Liu et al.) were 0.16 to 0.63 eV under the calculated ones. The change from one contact to another is much less sure: in those spectra it was 0.23 eV off, no better than predicting no change (0.20), and in devices, mostly of thicker flakes that were calculated as one sheet, it was 0.34 eV off against 0.42, a gain that rests on one laboratory's series, with only 5 of 14 large calculated changes measured at half their size or more. One more measured contact gave no result, as its relaxation didn't settle. A later comparison, with one spectrum each of MoSSe, WSSe, PtTe₂, phosphorene, arsenene and PbI₂ (such as that of Sakano et al.), was worse: their hole barriers were 0.38 eV off (0.73 for phosphorene), and a change of channel 0.41 eV, against 0.73 for predicting none. Beyond those, only the dichalcogenides of Mo and W, PtSe₂, InSe and GaSe were compared. The other properties, the metallic compounds and most of the other contacts weren't.", "properties": {"electron barrier": {"bar": "missed, with an error of 0.23 eV in a change of contact in spectra, against 0.20 for predicting no change, though it met the bar in devices and, over all the spectra, for a change of channel", "least_change_taken_as_resolved": "0.45 eV"}, "hole barrier": {"bar": "missed, with an error of 0.23 eV in a change of contact in spectra, against 0.20 for predicting no change, though it met the bar in devices and, over all the spectra, for a change of channel", "least_change_taken_as_resolved": "0.45 eV"}}, "failed": {"a barrier's change between two contacts, against spectra": "an error in a change of 0.23 eV, against a bar of 0.40 and 0.20 for predicting no change, though it beat that against devices"}}, "limits": "This is an ideal, clean and static contact to an undoped sheet, unlike a metal that is evaporated straight onto one. The free sheet's edges are moved rigidly, which leaves out the contact's screening of the gap and the mixing of their states. Barriers read from transistors can be far lower. Only pure Fe, Co and Ni have spin, and no charge density wave is looked for, though a contact's free top layer can relax into one. A thin slab's work function and the change in its vacuum level swing with its thickness, and the sheet can settle differently on each slab. Here the two slabs' changes are 0.08 eV apart (2.0% of the work function).", "definitions": "The electron barrier is the sheet's conduction edge less the Fermi level, and the hole barrier the Fermi level less its valence edge. The spacing is between the two facing planes of atoms. The work of separation parts the two without letting either relax.", "free_sheet": {"structure": "1T", "lattice_A": [3.655, 3.655], "ionisation_energy_eV": 7.399, "electron_affinity_eV": 4.935}, "values": {"electron_barrier_eV": 0.227, "hole_barrier_eV": 2.236, "work_function_of_slab_underside_eV": 4.245, "vacuum_level_change_on_adding_sheet_eV": 0.922, "rigid_work_of_separation_J_per_m2": 0.366, "spacing_between_outer_planes_A": 3.154}, "cells": [{"contact_thickness": "8 planes", "contact_strains": [0.0219, -0.0376], "area_A2": 57.85, "weight": 0.5, "values": {"electron_barrier_eV": 0.202, "hole_barrier_eV": 2.261, "work_function_of_slab_underside_eV": 4.181, "vacuum_level_change_on_adding_sheet_eV": 0.963, "rigid_work_of_separation_J_per_m2": 0.353, "spacing_between_outer_planes_A": 3.132}, "largest_force_eV_per_A": 0.003, "structure_from_learned_potential": {"cell_A": [[-0.0, 6.331, 0.0], [-9.138, -3.165, 0.0], [0.0, 0.0, 29.278]], "symbols": ["Sn", "S", "S", "Sn", "S", "S", "Sn", "S", "S", "Sn", "S", "S", "Sn", "S", "S", "Sb", "Sb", "Sb", "Sb", "Sb", "Sb", "Sb", "Sb", "Sb", "Sb", "Sb", "Sb", "Sb", "Sb", "Sb", "Sb", "Sb", "Sb", "Sb", "Sb", "Sb", "Sb", "Sb", "Sb"], "positions_A": [[-7.467, 0.765, 20.813], [-7.474, 2.874, 22.273], [-5.636, 1.827, 19.324], [-3.819, 0.767, 20.82], [-3.816, 2.876, 22.278], [-1.988, 1.819, 19.317], [-5.646, 3.933, 20.82], [-5.65, 6.042, 22.278], [-3.829, 4.991, 19.323], [-0.163, 0.77, 20.82], [-0.164, 2.879, 22.27], [1.66, 1.821, 19.319], [-1.996, 3.927, 20.812], [-1.992, 6.037, 22.272], [-0.162, 4.99, 19.325], [-3.214, 3.284, 16.124], [-0.165, 0.122, 16.118], [-6.256, 0.124, 16.125], [-0.297, 3.544, 16.121], [-6.386, 3.55, 16.121], [-3.343, 0.378, 16.12], [-0.134, 3.305, 13.257], [-6.226, 3.305, 13.257], [-3.18, 0.139, 13.257], [-6.438, 0.36, 13.252], [-3.392, 3.526, 13.252], [-0.346, 0.36, 13.252], [-6.36, 0.278, 9.863], [-3.314, 3.444, 9.863], [-0.268, 0.278, 9.863], [-3.526, 0.499, 9.865], [-0.48, 3.665, 9.865], [-6.572, 3.665, 9.865], [-3.448, 0.417, 7.006], [-0.402, 3.583, 7.006], [-6.494, 3.583, 7.006], [-0.614, 0.638, 7.0], [-6.706, 0.638, 7.0], [-3.66, 3.804, 7.0]]}, "structure_after_dft": {"cell_A": [[-0.0, 6.331, 0.0], [-9.138, -3.165, 0.0], [0.0, 0.0, 29.278]], "symbols": ["Sn", "S", "S", "Sn", "S", "S", "Sn", "S", "S", "Sn", "S", "S", "Sn", "S", "S", "Sb", "Sb", "Sb", "Sb", "Sb", "Sb", "Sb", "Sb", "Sb", "Sb", "Sb", "Sb", "Sb", "Sb", "Sb", "Sb", "Sb", "Sb", "Sb", "Sb", "Sb", "Sb", "Sb", "Sb"], "positions_A": [[-7.463, 0.766, 20.868], [-7.458, 2.876, 22.327], [-5.639, 1.812, 19.367], [-3.814, 0.762, 20.848], [-3.814, 2.867, 22.316], [-1.975, 1.824, 19.37], [-5.642, 3.928, 20.852], [-5.637, 6.033, 22.32], [-3.82, 4.975, 19.365], [-0.158, 0.774, 20.879], [-0.162, 2.886, 22.332], [1.659, 1.832, 19.375], [-1.99, 3.929, 20.858], [-1.998, 6.037, 22.321], [-0.153, 5.009, 19.388], [-3.182, 3.272, 15.958], [-0.135, 0.095, 15.953], [-6.224, 0.106, 15.959], [-0.313, 3.527, 16.241], [-6.404, 3.547, 16.241], [-3.355, 0.386, 16.242], [-0.134, 3.305, 13.355], [-6.226, 3.305, 13.355], [-3.18, 0.139, 13.355], [-6.438, 0.36, 13.072], [-3.392, 3.526, 13.072], [-0.346, 0.36, 13.072], [-6.36, 0.278, 9.716], [-3.314, 3.444, 9.716], [-0.268, 0.278, 9.716], [-3.526, 0.499, 10.004], [-0.48, 3.665, 10.004], [-6.572, 3.665, 10.004], [-3.448, 0.417, 7.14], [-0.402, 3.583, 7.14], [-6.494, 3.583, 7.14], [-0.614, 0.638, 6.804], [-6.706, 0.638, 6.804], [-3.66, 3.804, 6.804]]}}, {"contact_thickness": "10 planes", "contact_strains": [0.0219, -0.0376], "area_A2": 57.85, "weight": 0.5, "values": {"electron_barrier_eV": 0.252, "hole_barrier_eV": 2.212, "work_function_of_slab_underside_eV": 4.308, "vacuum_level_change_on_adding_sheet_eV": 0.88, "rigid_work_of_separation_J_per_m2": 0.38, "spacing_between_outer_planes_A": 3.176}, "largest_force_eV_per_A": 0.023, "structure_from_learned_potential": {"cell_A": [[-0.0, 6.331, 0.0], [-9.138, -3.165, 0.0], [0.0, 0.0, 32.378]], "symbols": ["Sn", "S", "S", "Sn", "S", "S", "Sn", "S", "S", "Sn", "S", "S", "Sn", "S", "S", "Sb", "Sb", "Sb", "Sb", "Sb", "Sb", "Sb", "Sb", "Sb", "Sb", "Sb", "Sb", "Sb", "Sb", "Sb", "Sb", "Sb", "Sb", "Sb", "Sb", "Sb", "Sb", "Sb", "Sb", "Sb", "Sb", "Sb", "Sb", "Sb", "Sb"], "positions_A": [[-11.17, 0.753, 23.914], [-11.167, 2.862, 25.374], [-9.335, 1.814, 22.429], [-7.503, 0.754, 23.917], [-7.507, 2.864, 25.375], [-5.675, 1.816, 22.421], [-9.336, 3.926, 23.926], [-9.338, 6.035, 25.376], [-7.516, 4.977, 22.421], [-3.854, 0.756, 23.918], [-3.853, 2.866, 25.376], [-2.021, 1.809, 22.42], [-5.681, 3.922, 23.917], [-5.684, 6.03, 25.378], [-3.862, 4.982, 22.419], [-3.217, 3.275, 19.24], [-0.168, 0.121, 19.228], [-6.258, 0.113, 19.242], [-0.303, 3.558, 19.192], [-6.391, 3.56, 19.194], [-3.351, 0.39, 19.194], [-0.134, 3.305, 16.278], [-6.226, 3.305, 16.278], [-3.18, 0.139, 16.278], [-6.438, 0.36, 16.294], [-3.392, 3.526, 16.294], [-0.346, 0.36, 16.294], [-6.36, 0.278, 13.142], [-3.314, 3.444, 13.142], [-0.268, 0.278, 13.142], [-3.526, 0.499, 13.088], [-0.48, 3.665, 13.088], [-6.572, 3.665, 13.088], [-3.448, 0.417, 9.966], [-0.402, 3.583, 9.966], [-6.494, 3.583, 9.966], [-0.614, 0.638, 9.974], [-6.706, 0.638, 9.974], [-3.66, 3.804, 9.974], [-0.535, 0.556, 7.042], [-6.627, 0.556, 7.042], [-3.581, 3.722, 7.042], [-6.84, 3.943, 7.0], [-3.794, 0.777, 7.0], [-0.748, 3.943, 7.0]]}, "structure_after_dft": {"cell_A": [[-0.0, 6.331, 0.0], [-9.138, -3.165, 0.0], [0.0, 0.0, 32.378]], "symbols": ["Sn", "S", "S", "Sn", "S", "S", "Sn", "S", "S", "Sn", "S", "S", "Sn", "S", "S", "Sb", "Sb", "Sb", "Sb", "Sb", "Sb", "Sb", "Sb", "Sb", "Sb", "Sb", "Sb", "Sb", "Sb", "Sb", "Sb", "Sb", "Sb", "Sb", "Sb", "Sb", "Sb", "Sb", "Sb", "Sb", "Sb", "Sb", "Sb", "Sb", "Sb"], "positions_A": [[-11.167, 0.763, 23.881], [-11.172, 2.87, 25.345], [-9.331, 1.825, 22.409], [-7.505, 0.764, 23.891], [-7.503, 2.873, 25.351], [-5.68, 1.831, 22.39], [-9.336, 3.936, 23.9], [-9.34, 6.047, 25.354], [-7.519, 4.995, 22.397], [-3.852, 0.766, 23.873], [-3.852, 2.87, 25.34], [-2.013, 1.819, 22.391], [-5.683, 3.931, 23.879], [-5.679, 6.036, 25.344], [-3.858, 4.99, 22.388], [-3.197, 3.26, 19.223], [-0.148, 0.101, 19.209], [-6.236, 0.094, 19.225], [-0.33, 3.53, 19.175], [-6.421, 3.532, 19.174], [-3.373, 0.368, 19.174], [-0.134, 3.305, 16.275], [-6.226, 3.305, 16.275], [-3.18, 0.139, 16.275], [-6.438, 0.36, 16.292], [-3.392, 3.526, 16.292], [-0.346, 0.36, 16.292], [-6.36, 0.278, 13.158], [-3.314, 3.444, 13.158], [-0.268, 0.278, 13.158], [-3.526, 0.499, 13.079], [-0.48, 3.665, 13.079], [-6.572, 3.665, 13.079], [-3.448, 0.417, 9.983], [-0.402, 3.583, 9.983], [-6.494, 3.583, 9.983], [-0.614, 0.638, 10.015], [-6.706, 0.638, 10.015], [-3.66, 3.804, 10.015], [-0.535, 0.556, 7.108], [-6.627, 0.556, 7.108], [-3.581, 3.722, 7.108], [-6.84, 3.943, 7.035], [-3.794, 0.777, 7.035], [-0.748, 3.943, 7.035]]}}], "notes_on_the_results": {"notes": ["in the first cell, the slab no longer has its crystal's structure, since two of its planes that were built 0.21 Å apart have changed places, and lie 0.29 Å apart", "in the second cell, the slab no longer has its crystal's structure, since two of its planes that were built 0.21 Å apart are now nearly level (0.03 Å apart)", "in the slab's own method the sheet's conduction edge lies at +0.00 eV from the Fermi level, so with 0.1 eV of smearing electrons enter that band and hold the Fermi level there; the electron barrier uses HSE06's edge with its spin–orbit shift, which lies at +0.23 eV from that one"]}, "run_times": ["starting structure from the learned potential PET-MAD, 2 runs (39 to 45 atoms): 22 to 31 s each on 16 vCPUs (AMD EPYC).", "r²SCAN+rVV10 relaxation in our DFT code, 2 runs (39 to 45 atoms): 183 to 287 s each on 16 vCPUs (AMD EPYC).", "r²SCAN+rVV10 single point in our DFT code, 2 runs (39 to 45 atoms): 106 to 113 s each on 16 vCPUs (AMD EPYC, Intel Xeon).", "r²SCAN+rVV10 single points on the whole and its two parts in our DFT code, 2 runs (39 to 45 atoms): 78 to 162 s each on 16 vCPUs (AMD EPYC, Intel Xeon).", "single point in r²SCAN+rVV10, in our DFT code, 2 runs (24 to 30 atoms): 62 to 63 s each on 8 vCPUs (AMD EPYC, Intel Xeon)."]}